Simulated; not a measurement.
{"formula": "Ca5Si2O8(CO3)", "space_group": "P2_1/c", "property": "point defect", "of": {"defect": "Ca vacancy", "site": ["Ca", "4e", 0.3262, 0.0082, 0.1333]}, "method": {"name": "r²SCAN supercell at one k-point, searched from several starting structures in PBEsol, corrected for its size, and set against HSE06's band edges", "program": "VASP 6.6.1, with our DFT code for the band edges and the permittivity, and pydefect 0.10.1 for the correction", "known_error": "This sort of defect wasn't checked systematically, but donors' levels deeper than 0.1 eV were 0.4 eV from measured ones on average, and anion vacancies' 0.6 eV, and localised holes were up to 0.8 eV too deep; formation energies were 0.5 eV off for Schottky and Frenkel pairs, nearly all in halides, and a like calculation of neutral oxygen vacancies was 0.8 eV off."}, "notes": ["At a charge of 0 or above, the vacancy's holes can bond the anions around it in many ways. So further starting structures brought those anions together, or moved one towards the empty site. The most promising new structures, if any, were also relaxed in r²SCAN, and count where it finds them clearly lower. A still lower one isn't ruled out.", "The remaining notes are on the crystal's structure and ground state.", "The gap in r²SCAN is typically 20 to 30% too narrow, by our tests."], "caution": "Some of these results are doubtful; see the notes after them.", "values": {"host_band_gap_eV": 6.39, "stable_charges": [0, -1, -2], "further_charges_may_be_stable": true, "transition_levels": [{"charges": "0/-1", "above_valence_band_eV": null, "below_conduction_band_eV": null}, {"charges": "-1/-2", "above_valence_band_eV": 1.79, "below_conduction_band_eV": 4.6, "kind": "hole localised at the defect"}], "formation_energy_with_fermi_level_at_valence_band_top_eV": {"0": null, "-1": 4.31, "-2": 6.09}, "formation_energy_with_fermi_level_in_mid_gap_eV": -0.3, "growth_for_these_energies": {"favours_the_defect": "most", "chemical_potentials_from_elements_at_0_K_eV": {"Ca": -5.84}, "in_equilibrium_with": ["O₂ gas at 1000 K and 1 bar", "solid CaCO₃ from the Materials Project", "solid CaSiO₃ from the Materials Project"]}, "opposite_growth": {"chemical_potentials_from_elements_at_0_K_eV": {"Ca": -3.54}, "in_equilibrium_with": ["elemental C", "solid Ca₂SiO₄ from the Materials Project", "solid CaO from the Materials Project"], "adds_to_formation_energy_eV": 2.31}, "unpaired_electrons": {"-1": 1, "-2": 0}, "capture_of_a_carrier": {"charge_before": -1, "captures": "electron", "zero_phonon_line_eV": 4.6, "relaxation_energy_eV": 1.42, "mean_phonon_energy_meV": 69, "huang_rhys_factor": 20.6, "classical_barrier_to_nonradiative_capture_eV": 1.79, "emission_peak_if_radiative_eV": 3.19, "emission_width_at_300_K_eV": 0.79}}, "structure": {"cell": {"a": 14.145, "b": 6.687, "c": 10.456, "beta": 101.35}, "sites": [["Ca", "4e", 0.0445, 0.0608, 0.2602], ["Ca", "4e", 0.111, 0.7418, 0.0323], ["Ca", "4e", 0.3262, 0.0082, 0.1333], ["Ca", "4e", 0.3308, 0.0086, 0.5458], ["Ca", "4e", 0.4264, 0.6599, 0.3595], ["Si", "4e", 0.1044, 0.2497, 0.0266], ["Si", "4e", 0.4434, 0.223, 0.3666], ["C", "4e", 0.2196, 0.6994, 0.3114], ["O", "4e", 0.0305, 0.1617, 0.8991], ["O", "4e", 0.0337, 0.1523, 0.6162], ["O", "4e", 0.1288, 0.7181, 0.2924], ["O", "4e", 0.1653, 0.0686, 0.1095], ["O", "4e", 0.17, 0.0766, 0.4769], ["O", "4e", 0.2638, 0.6974, 0.2141], ["O", "4e", 0.2703, 0.688, 0.4289], ["O", "4e", 0.3887, 0.1667, 0.7349], ["O", "4e", 0.4031, 0.505, 0.8607], ["O", "4e", 0.418, 0.1641, 0.9948], ["O", "4e", 0.4406, 0.7415, 0.1265]], "relaxed_in": "r²SCAN", "starting_structure": "a measured one from the Crystallography Open Database"}, "ground_state": {"method": "r²SCAN", "program": "our DFT code", "energy_above_hull_meV_per_atom": 0, "magnetic_order": "none"}, "notes_on_the_results": {"notes": ["Charges from +2 to −2 were calculated, in a supercell of 152 atoms whose images lie 12.4 Å apart. There, at one mean-value k-point, away from Γ, VASP relaxed 48 defect structures with PBEsol, and then, with r²SCAN, the best at each charge that the defect held. A relaxation stops, often at its first step in the second functional, once it is predicted to gain under 4 meV more in the first or 8 meV in the second, and that gain is counted. One that runs out of steps may have up to 50 meV left. The size correction (after Kumagai and Oba) uses a static permittivity of 8.6 to 11.8 by axis. Of three sites it is on the one that is lowest at a charge of −2, by 0.71 and 1.20 eV in PBEsol. Its other charges were started only there, and on another site its levels may differ. Of the five sites that Ca has, only three were calculated.", "Aligned by the mean electrostatic potential, HSE06's valence-band top lies 0.78 eV below r²SCAN's, and its conduction-band bottom 0.29 eV above r²SCAN's, whose gap is 5.32 eV with the supercell's settings. Unless it is said below, a deep level stays put while those edges move, so its depth changes by that edge's shift.", "The level (0/−1) isn't given: a further hole may well be held like the one before it, but this method can't show how deeply. At the level (−1/−2) the hole is localised on a single O (one with 2 Ca and 1 Si neighbours). Its energy is taken from the orbital that it empties, in the distorted cell with that orbital filled, since r²SCAN would spread it out, and moves with the valence-band top from r²SCAN to HSE06. It isn't known whether the defect can turn positive.", "At a charge of −2, its 7 nearest O (at first 2.28 to 2.50 Å away) move about 0.15 Å outwards. At a charge of −1 the defect has the localised hole. 71% of its orbital is on one O, with 22% on another O nearby. The first O's bond to Si, of 1.61 Å, lengthens by 0.05 Å, and its 2 bonds to Ca, of 2.29 to 2.37 Å, lengthen by between 0.11 and 0.21 Å. The O moves 0.20 Å relative to those neighbours.", "At a charge of −1 the defect can capture an electron from the conduction-band bottom, which frees 4.60 eV. The atoms then move, by 2.9 amu^½ Å in mass-weighted distance, and give 1.42 eV to phonons, so the emission peaks at 3.19 eV. Of that relaxation, 0.35 eV is the correction for the cell's size, mostly for the ions' polarisation beyond it. The motion and its forces are only those within the cell. By the forces that set off that motion, the phonons' mean energy is 69 meV, and so the Huang–Rhys factor is 21. That makes the band 0.74 eV wide at half its height in the cold, and 0.79 eV at 300 K. The two states' parabolas cross 1.8 eV up, which is the classical barrier to capture without light. Any error in HSE06's gap passes into these energies. Stiff modes rule the phonons' mean energy, so the Huang–Rhys factor is a lower bound. The electron is taken from its band's edge, though by this method it first traps itself in this crystal, by 1.96 eV, which would lower the zero-phonon line by as much. In our tests in GaN, this method's emission peaks were 0.15 to 0.9 eV too low.", "These further numbers aren't settled. By r²SCAN's own states, at +2, 0 and −2, without the trapped one, (0/−2) lies 0.51 eV above the valence-band top.", "By this method a hole also traps itself in the perfect crystal, by 0.97 eV, so no more than the rest of its depth binds it to the defect.", "These numbers aren't settled, and are only for information. With the Fermi level at the valence-band top, the formation energy came out at 4.07 eV or less at a charge of 0. A bound isn't a run's energy, but that of the next charge with a weakly bound carrier added.", "With the Fermi level at the valence-band top, the formation energy is 5.61 eV at a charge of +2. By these runs that charge is never stable, and in a larger cell the defect may not keep it.", "O₂ is taken as no richer than at 1000 K and 1 bar, and all else is at 0 K. With the Fermi level less than 3.34 eV below the conduction-band bottom its energy is below zero, so it would form until it had pushed the Fermi level back.", "HSE06 often makes so wide a gap too narrow, by a few tenths of an eV or, in the widest, by over 2 eV, so levels may lie further from one edge or both than is given, and one just inside the true gap may be missed. The edges' error also passes into the formation energies of charged states, and of those with a shallow or localised carrier."]}, "run_times": {"this_property": ["Our DFT code, r²SCAN single point (76 atoms, 12 k-points): 11 s on 16 vCPUs (AMD EPYC).", "Our DFT code, HSE06 single point with band energies (76 atoms, 9 k-points, bands at 1 k-point): 6.3 min on 32 vCPUs (AMD EPYC).", "Our DFT code, r²SCAN single point with band energies (76 atoms, 30 k-points, bands at 4 k-points): 28 s on 16 vCPUs (AMD EPYC).", "Our DFT code, r²SCAN DFPT Γ-point phonons, permittivity and Born charges with their ground state (76 atoms, 12 k-points, further k-points of its own for the field's response): 6.1 min on 16 vCPUs (AMD EPYC).", "pydefect, finite-size charge corrections, 38 runs: 2 to 6 s each on 4 vCPUs, summing to 1.8 min.", "Its runs, timed or not, include those on the perfect crystal, and any on an element, but not those behind its hull of competing phases."]}}